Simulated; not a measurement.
{"formula": "Bi3FeO6", "space_group": "Cmc2_1", "property": "a calculation that gave no result", "of": {"calculation": "a search for hops corrected by DFT", "settings": {"ion": "O", "by": "vacancy", "directions": 1}}, "method": {"name": "a search for hops corrected by DFT, for the crystal as relaxed in r²SCAN+U (U = 2.5 eV on Fe)", "program": "UPET 0.3.1, and the DFT code"}, "notes": ["The remaining notes are on the crystal's structure and ground state.", "In our tests on oxides, the gap in r²SCAN with a U missed measured ones by 0.5 eV on average, and was about as often too wide as too narrow.", "With spin–orbit coupling a gap in r²SCAN+U is usually too narrow, so it needn't be nearer the real one than the gap without.", "r²SCAN+U can choose the wrong magnetic order, or give one to a crystal that really has none."], "structure": {"cell": {"a": 9.514, "b": 11.79, "c": 5.501}, "sites": [["Bi", "4a", 0, 0.1028, 0], ["Bi", "8b", 0.193, 0.3836, -0.0131], ["Fe", "4a", 0, 0.3062, 0.5401], ["O", "4a", 0, 0.2743, 0.2079], ["O", "4a", 0, 0.442, 0.72], ["O", "8b", 0.1526, 0.0342, 0.2521], ["O", "8b", 0.163, 0.2468, 0.701]], "relaxed_in": "r²SCAN+U (U = 2.5 eV on Fe)", "starting_structure": "a calculated one from the Alexandria database"}, "ground_state": {"method": "r²SCAN+U", "program": "dft", "energy_above_hull_meV_per_atom": 70, "magnetic_order": "antiferromagnetic"}, "notes_on_the_results": {"notes": ["No barrier is given for O by vacancies, since DFT didn't settle the saddle in 10 steps from the learned potential's structure. The search ran in the learned potential PET-OMat, in a supercell of 80 atoms that repeats every 11.0 Å, with the crystal's lattice held. The vacancy is made by removing O²⁻, against a uniform background charge. In PET-OMat the perfect supercell is slightly unstable: relaxed from small random shifts, its atoms end up to 0.49 Å from their sites, and its energy falls by 6.8 meV per atom, or 0.55 eV in all. The hops are those of the distorted supercell, with one of each kind standing for the rest. As the potential relaxes it in this supercell, without DFT, the vacancy is lowest at O3. It is 0.12 eV higher at O2; 0.15 eV higher when split, with one O between two empty sites, O1 and O3, that lie 3.19 Å apart (that O has 1 Fe at 1.98 Å and 2 Bi at 2.26 to 2.29 Å); 0.21 eV higher at O4; and 0.25 eV higher when split, with one O between two empty sites, O1 and O4, that lie 3.14 Å apart (that O has 1 Fe at 1.88 Å and 2 Bi at 2.23 to 2.55 Å). In r²SCAN+U, O3 is the lowest, and the split form on O1/O3 is 0.32 eV higher, O2 is 1.19 eV higher, the split form on O1/O4 is 1.22 eV higher, O1 is 1.26 eV higher and O4 is 1.27 eV higher. Energies are counted from the vacancy's lowest form, and the potential's values, in the same supercell, are in brackets. Those values and all of the potential's other figures below come from structures that the potential relaxed and DFT didn't. The vacancy's hops calculated in r²SCAN+U are one from O3 to O3, of 2.90 Å along a, with its saddle at 0.42 eV (0.48); one from O3 to O4, of 3.13 Å, at 1.38 eV (0.49); one from O2 to O4, of 2.78 Å, at 2.29 eV (0.53). DFT's steps broke off before they had settled the saddle at 2.29 eV, so that energy is only the last step's, and is no result. The potential's own energies, on structures that it relaxed and DFT didn't, give 0.53 eV in this supercell. DFT has no energy for the saddle that limits the path, so none of its figures counts as a value. DFT starts each form from the potential's structure, and can relax it into another, so two forms with one energy in DFT may have become the same. In the supercell the potential has 0.65 eV for the saddle that limits its own easiest path, and on the same structures, with no atom moved, a second potential, MACE-MPA-0, has 0.60 eV."]}, "run_times": {"this_calculation": ["The learned potential PET-OMat, relaxations and nudged elastic bands for a vacancy's hops, then single points of the smaller cell in MACE-MPA-0 (79 atoms, at least 19 paths, minima and saddles relaxed again with 319 atoms): 37 min on 16 vCPUs (Intel Xeon).", "The learned potential PET-OMat, finite-difference Hessian to precondition DFT's steps, 9 runs (79 atoms): 81 to 91 s each on 4 vCPUs (AMD EPYC), summing to 13 min.", "r²SCAN+U single point, 46 runs (79 atoms, 1 k-point, spin-polarised, charged cell): 14 to 27 s each on 16 vCPUs (AMD EPYC), summing to 15 min.", "Together these used 15 vCPU-hours."]}}